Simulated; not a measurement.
{"formula": "ZrGeTe4", "space_group": "Cmc2_1", "property": "the gap in a hybrid whose exact exchange follows the crystal's screening at every distance", "method": {"name": "a range-separated dielectric-dependent hybrid, starting from the crystal as relaxed in r²SCAN+rVV10", "program": "dft", "run_in": "DD-RSH-CAM", "by_quantity": ["band gap: DD-RSH-CAM; without spin–orbit coupling, which may invert its bands"], "in_general": "DD-RSH-CAM (Chen et al., 2018, Phys. Rev. Materials 2, 073803) has full exact exchange at short range, and at long range a share 1/ε∞, by r²SCAN. Elements beyond Ni bring spin–orbit coupling, except beside some lanthanides. Zero-point motion is omitted. On 37 semiconductors without O or Cu, at measured cells, its mean error was 0.16 eV, and plain HSE06's 0.22. Many oxides' gaps are 0.5 to 1 eV too wide. The DFT code gives the permittivity, the screening and the levels. Our own scripts fit the range, and find the band edges, taking levels between the k-mesh's points from a like hybrid of shorter range.", "caveats": ["Where a band edge is made of d levels whose shell isn't full, DD-RSH-CAM's gap can be far too wide: by 1 to 3 eV in the monoxides from MnO to NiO (Liu et al., 2020, J. Phys.: Condens. Matter 32, 015502). In our tests it is 0.7 eV too wide in TiO₂, whose shell is empty, and in LiCoO₂, whose cobalt has no moment, it is 6.5 eV where HSE06 gives 4.2."]}, "notes": ["Where a band edge is made of d levels whose shell isn't full, DD-RSH-CAM's gap can be far too wide: by 1 to 3 eV in the monoxides from MnO to NiO (Liu et al., 2020, J. Phys.: Condens. Matter 32, 015502). In our tests it is 0.7 eV too wide in TiO₂, whose shell is empty, and in LiCoO₂, whose cobalt has no moment, it is 6.5 eV where HSE06 gives 4.2."], "caution": "Some of these results are doubtful; see the notes after them.", "values": {"band_gap_by_DD-RSH-CAM_in_eV": null, "excess_of_the_least_direct_gap_over_the_band_gap_by_DD-RSH-CAM_in_eV": null, "electronic_permittivity_by_r²SCAN": 13.5, "inverse_range_of_the_screening_in_Å⁻¹": 1.21}, "structure": {"cell": {"a": 4.007, "b": 16.194, "c": 11.078}, "sites": [["Zr", "4a", 0, 0.1529, 0], ["Ge", "4a", 0, 0.2716, 0.1911], ["Te", "4a", 0, 0.1208, 0.7264], ["Te", "4a", 0, 0.2217, 0.4233], ["Te", "4a", 0, 0.3994, 0.6859], ["Te", "4a", 0, 0.4815, 0.4698]], "relaxed_in": "r²SCAN+rVV10", "starting_structure": "a measured one from the Crystallography Open Database"}, "notes_on_the_results": {"notes": ["The DFT code calculated the crystal as relaxed in r²SCAN+rVV10, with no atom moved, and made its orbitals self-consistent in the dielectric-dependent hybrid DD-RSH-CAM. Here its share of exact exchange falls from 100% at short range to 7.4% at long range, and the rest is PBE's. The share is half way down when two electrons are 0.39 Å apart.", "The share at long range is the inverse of the electronic permittivity, which by perturbation theory in r²SCAN is 13.5, the mean of the principal values 10.0, 14.9 and 15.6. One share is a rough description of screening that differs so much by direction.", "The inverse range, μ = 1.21 Å⁻¹, is fitted to the screening, as calculated at 1462 wavevectors in the random-phase approximation on r²SCAN's bands.", "Band gap in DD-RSH-CAM, without spin–orbit coupling: 0.68 eV, indirect, from the zone-boundary point k = (0, 1, 0) to the zone-boundary point k = (0, 0, 0.5). The least direct gap is 0.78 eV, at the zone-boundary point k = (0, 1, 0). Here k is in the reciprocal axes of the conventional cell.", "The gap with the coupling isn't given. With the coupling, r²SCAN's gap is 0.38 eV, but it may be one between inverted bands, which this hybrid would misjudge. In an ordinary gap the coupling makes about the same change in r²SCAN and in the hybrid, and that couldn't be shown here."], "on_the_method": {"caveats": ["The gap with the coupling isn't given. With the coupling, r²SCAN's gap is 0.38 eV, but it may be one between inverted bands, which this hybrid would misjudge."]}}, "run_times": {"this_calculation": ["r²SCAN DFPT permittivity and Born charges with their ground state (12 atoms, 120 k-points, further k-points of its own for the field's response): 2.6 min on 16 vCPUs (AMD EPYC).", "RPA@r²SCAN dielectric matrix at one q-point with its ground state (12 atoms, 3 k-points, 1,499 empty bands, 150 eV screening cutoff): 69 s on 16 vCPUs (AMD EPYC).", "DD-RSH-CAM single point (12 atoms, 81 k-points): 89 s on 32 vCPUs (AMD EPYC).", "DD-RSH-CAM's screened stand-in single point with band energies (12 atoms, 81 k-points, bands at 5 k-points): 2.2 min on 32 vCPUs (AMD EPYC).", "r²SCAN+SOC single point with band energies (12 atoms, 48 k-points, with a search for the band edges over many further k-points): 29 s on 16 vCPUs (AMD EPYC).", "Together these used 3.1 vCPU-hours."]}}